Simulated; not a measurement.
{"formula": "Ra2YMoO6", "space_group": "Immm", "property": "orbital make-up of the electronic states", "method": {"name": "r²SCAN+U (U = 2.7 eV on Mo), with Löwdin's projections of the states", "program": "our DFT code", "known_error": "In our tests on eleven compounds of Cr to Ni, VASP's U, which acts on other orbitals than our DFT code's, gave the d states 1 to 9 points more of the valence edge, in one made the lowest empty state another band's, and moved the d states' centre up by up to 0.4 eV and the anion's p down by up to 0.6 in the five where those were compared, while another choice of orbitals often changes a share by 10 to 60% of itself."}, "notes": ["Our DFT code projects the states on free atoms' orbitals, made orthogonal by Löwdin's method, and our own script averages over energy, so counts and shares are approximate.", "A shell's centre is the mean energy of the middle 80% of its filled states, over all its element's atoms, and its marks are the means around their 10% and 90% points. Its count includes its share of the bonds, so a formally empty shell has one too.", "What a shell has below the lowest energy that is counted, as in the 2s bands of N, O and F, is left out, so its count can be short.", "Energies are from the valence-band top, and states are counted down to −12 eV. A shell may have gaps between its marks, so its centre is a mean and needn't be a level. Weight in a distant band can pull a mark far out, and the centre too.", "The U lowers the filled states of the shell that it acts on and raises the empty ones, so these figures depend on its size.", "The shares of the highest filled and the lowest empty state are means over any states that are degenerate with them. Those within 0.3 eV can differ, since a flatter band nearby can outweigh that state.", "The rest of the states lies in shells that aren't named, such as most elements' outer s, or in no orbital, as between the atoms. Most metals' empty p shells aren't projected on, so their neighbours' counts and shares take in part of that weight.", "The empty d shell of Ra is projected on for the shares, and not for the counts.", "The d shells of Ra and Y are wide enough to take in part of the neighbours' states, so their weight in the filled states can be too high.", "The values leave out spin–orbit coupling.", "The remaining notes are on the crystal's structure and ground state.", "Nearly all the compounds of Ra from which the hull is built are copies of like elements' compounds, so a missing competing phase is likelier than usual.", "The gap in r²SCAN+U may be too narrow, but a U on Mo or W can also open a gap in a crystal that is really a metal.", "r²SCAN+U can choose the wrong magnetic order, or give one to a crystal that really has none.", "A U can give moments to a compound with one d electron that really has none, as it does the metal SrVO₃, and VO₂, whose ions really pair.", "With a U, an order of the d orbitals can distort a crystal far more than it really does."], "caution": "The crystal's structure or ground state is in some doubt; see the notes after the results.", "values": {"filled_shells": {"Y 4d": {"electrons_per_atom": 1.3, "centre_eV": -4.14, "lower_mark_eV": -8.2, "upper_mark_eV": -2.4}, "Mo 4d": {"electrons_per_atom": 3.5, "centre_eV": -4.9, "lower_mark_eV": -6.1, "upper_mark_eV": -1.2}, "O 2p": {"electrons_per_atom": 5.1, "centre_eV": -3.45, "lower_mark_eV": -5.5, "upper_mark_eV": -2.1}}, "shares_within_0.3_eV_of_the_valence_band_top_percent": {"Mo 4d": 47, "O 2p": 42, "Ra 6d": 4, "Y 4d": 3, "the rest": 3}, "shares_within_0.3_eV_of_the_conduction_band_bottom_percent": {"Mo 4d": 63, "O 2p": 17, "Y 4d": 12, "Ra 6d": 5, "the rest": 3}, "shares_of_the_highest_filled_state_percent": {"Mo 4d": 47, "O 2p": 46, "Ra 6d": 4, "the rest": 4}, "shares_of_the_lowest_empty_state_percent": {"Mo 4d": 68, "Y 4d": 15, "O 2p": 9, "Ra 6d": 6, "the rest": 2}}, "structure": {"cell": {"a": 5.958, "b": 6.021, "c": 8.546}, "sites": [["Ra", "4i", 0, 0, 0.2508], ["Y", "2b", 0, 0.5, 0.5], ["Mo", "2d", 0.5, 0, 0.5], ["O", "4j", 0.5, 0, 0.2631], ["O", "8n", 0.2306, 0.2648, 0]], "relaxed_in": "r²SCAN+U (U = 2.7 eV on Mo)", "starting_structure": "a guess, made by putting other elements into another crystal's structure, with its cell estimated from like compounds, by learned potentials and a fit to DFT's volumes"}, "ground_state": {"method": "r²SCAN+U", "program": "our DFT code", "energy_above_hull_meV_per_atom": 0, "magnetic_order": "antiferromagnetic"}, "notes_on_the_results": {"notes": ["The remaining notes are on the crystal's structure and ground state.", "The crystal's relaxation began in space group Fm-3m with 10 atoms in the primitive cell, and didn't keep that symmetry.", "The electrons with a U may settle in several states, and this is the lowest that a search found in this cell."]}, "run_times": {"this_property": ["Our DFT code, r²SCAN+U single point with density of states, 2 runs (20 atoms, 6×6×6 k-mesh, 11×11×11 k-mesh for the density of states, spin-polarised): 78 s to 5.3 min each on 16 vCPUs.", "Of these, the runs added for the analysis of the shells (methods run: r²SCAN+U) used 21 vCPU-minutes.", "Of these, the runs added for the analysis of the band edges (methods run: r²SCAN+U) used 85 vCPU-minutes.", "A calculation may also rest on runs that weren't added for it."]}}